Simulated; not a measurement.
{"step": "Al(acac)Cl2* → AlCl2* + acac*", "abbreviations": {"acac": "acetylacetonate, C5H7O2"}, "face": "CoAl(110)", "about": "Part of a network of reactions for the thermal atomic layer deposition of CoAl on itself. The slab was cut from the crystal at rev-vdW-DF2's lattice (a = 2.839 Å), and is 6.2 Å thick, with its lowest 50% of atoms held and Al and Co outermost. It's the face that NiAl and RhAl have lowest in rev-vdW-DF2, and its surface energy is 5% above that of CoAl's own lowest, (210), at the middle of the film's range of chemical potentials. In rev-vdW-DF2's tests of this slab with Cl, CO and an adatom, a finer k-mesh than the energies' moved an energy of adsorption by up to 0.02 eV (0.8%), a wider cell (where the site was the same) by 0.006 eV (0.3%), and more held layers by 0.04 eV (1.9%), where the percentages are of those energies' mean size. The clean slab has no moment in rev-vdW-DF2, but r²SCAN+rVV10 has a magnetic state that is 41 meV an atom lower, which isn't used.", "method": "Plane-wave PAW DFT in our DFT code. rev-vdW-DF2 made the structures and vibrations, from starts that learned potentials proposed, and r²SCAN+rVV10, optB88-vdW and RPBE are single points on those structures. optB88-vdW is close kin to rev-vdW-DF2, so their agreement shows little, and RPBE has no dispersion, so it binds large fragments too weakly. A star marks what is adsorbed. Each fragment is alone in its cell on a clean face, where a film that grows is crowded and rough. Energies are electronic, with no zero-point energy unless they say so. The slab is Al56Co56, with its lowest 56 atoms held, in a cell of 1.60 nm² by 22.5 Å, with a dipole correction. Its k-mesh is 2×2 shifted for structures and 2×2 shifted for energies, which are extrapolated from a Gaussian smearing of 0.2 eV. Each energy had a search for lower electronic states. rev-vdW-DF2's also tested for a magnet, and the other methods have spin only where it found one. Wavenumbers are with the slab held still, so by the reduced mass the stretch of a bond to one of its atoms is too low, by up to about half where that atom is much the lighter. Reactants and products are each at their lowest found, and apart, from runs that aren't among those timed here. Free molecules and solids were relaxed in rev-vdW-DF2 too, in cells and meshes of their own, and each method has one cutoff for them and the slab. Atoms count as bonded within 1.22 times the sum of their covalent radii plus 0.1 Å, and hollows of different stacking aren't told apart.", "search": "The learned potential PET-MAD began 32 scans, and refined the lowest, which it also tried at 24 other places. Another learned potential climbed from 32 copies of the lowest tops. DFT tried 5 of the lowest paths, and a lower one may exist. Moves between sites and conformers are taken to be faster than the step. One calculator jumped between all these structures, which is the likely cause of any warning on its trajectory's energy.", "known_errors": ["Against 15 barriers of small molecules on Ru, Rh, Ir and NiAl, derived from measurements (three are those of functionals that match molecular beams, one of them RPBE), the mean absolute error was 0.41 eV (46% of the mean size) in rev-vdW-DF2, 0.50 (55%) in r²SCAN+rVV10, 0.35 (39%) in optB88-vdW and 0.16 (18%) in RPBE. On average rev-vdW-DF2 put the 7 from the gas 0.56 eV (77%) too low, the 5 splittings on the surface 0.29 eV (31%) too low and the 3 recombinations 0.28 eV (22%) too high. In rev-vdW-DF2, 29 differences between them of over 0.2 eV (0.87 on average) were 58% off, and 86% had the right sign. So rev-vdW-DF2 missed our pass mark (0.2 eV and 25%, with differences under 50% off and 85% right in sign). RPBE met it. Trends between faces are barely tested. No measured case had a halogen, a precursor or a large ligand, or was on Mo or a silicide.", "In all 26 whole reactions that were checked against tabulated enthalpies (of metal halides, carbonyls and RuO₄), all four methods put the way from the gaseous precursor to the film too far uphill, by a mean 1.6 to 1.9 eV a molecule (47% to 57% of the mean size). Their spread doesn't show this error, and how it's shared among the steps is unknown.", "A random 162 steps were searched again on PET-MAD alone, about three times as hard and from another seed. In rev-vdW-DF2 its top was over 0.1 eV lower (about 14% of a typical barrier) in 24, and that much higher in 11. Only 10 of the lower ones were converged saddles that lead to the products, and those were at most 0.5 eV lower.", "As a test of the program alone, VASP made r²SCAN+rVV10 single points on the same structures for 1099 steps of smaller fragments without spin. Its barriers differed from our DFT code's by a mean 0.004 eV (0.6% of their mean size), and by at most 0.03."], "outcome": "The top is a saddle that was converged on DFT's forces, with a negative curvature along its mode. DFT relaxations from its two sides gave the structures before and after it. Those could stop at 0.05 eV/Å, so either may be a shelf and no true minimum.", "top_above_the_reactants_eV": {"rev-vdW-DF2": 0.82, "r²SCAN+rVV10": 0.98, "optB88-vdW": 0.86, "RPBE": 0.69, "range": "0.29 eV, 35% of their mean size (0.16 eV without RPBE)"}, "top_above_the_free_molecule_eV": {"rev-vdW-DF2": -1.3, "r²SCAN+rVV10": -1.52, "optB88-vdW": -1.14, "RPBE": 0.97, "range": "2.49 eV, 202% of their mean size (0.38 eV without RPBE)", "signs": "differ, but only by RPBE's"}, "reaction_energy_eV": {"rev-vdW-DF2": 0.67, "r²SCAN+rVV10": 0.66, "optB88-vdW": 0.74, "RPBE": 0.44, "range": "0.30 eV, 48% of their mean size (0.08 eV without RPBE)", "signs": "agree"}, "rates": {"about": "By transition-state theory, at kT/h over the highest in free energy of the top and the two sides, with no tunnelling, diffusion or count of equivalent paths. Where two fragments meet, a constant is per site, and is to be multiplied by both coverages. The adsorbate's atoms vibrate harmonically on a rigid slab, with imaginary modes and those under 50 cm⁻¹ raised to that, which understates the entropy of what is loosely bound.", "°C": [200, 300, 400], "forward": {"rev-vdW-DF2_zero_point_change_to_the_top_eV": -0.04, "rev-vdW-DF2_prefactor_over_the_top_at_300_°C_per_s": "1.1e+13", "log10_rate_constant_per_s": {"rev-vdW-DF2": [4.7, 6.2, 7.2], "r²SCAN+rVV10": [3.0, 4.8, 6.0], "optB88-vdW": [4.3, 5.8, 6.9], "RPBE": [6.1, 7.3, 8.2], "range": [3.1, 2.5, 2.2], "range_without_RPBE": [1.7, 1.4, 1.2]}}, "backward": {"rev-vdW-DF2_zero_point_change_to_the_top_eV": -0.01, "rev-vdW-DF2_prefactor_over_the_top_at_300_°C_per_s": "2.1e+12", "log10_rate_constant_per_s": {"rev-vdW-DF2": [10.8, 11.1, 11.3], "r²SCAN+rVV10": [9.0, 9.6, 10.0], "optB88-vdW": [11.1, 11.3, 11.5], "RPBE": [9.7, 10.2, 10.5], "range": [2.1, 1.7, 1.5], "range_without_RPBE": [2.1, 1.7, 1.5]}}, "from_the_gas": {"about": "Of an ideal gas that is trapped at every collision, and then either leaves or takes this step, on 15 sites a nm².", "collisions_per_site_and_s_at_10_Pa": [5800.0, 5200.0, 4800.0], "log10_chance_per_collision": {"rev-vdW-DF2": [0.0, 0.0, 0.0], "r²SCAN+rVV10": [0.0, 0.0, 0.0], "optB88-vdW": [0.0, 0.0, 0.0], "RPBE": [-17.0, -15.2, -13.9], "range": [17.0, 15.2, 13.9], "range_without_RPBE": [0.0, 0.0, 0.0]}}}, "in_rev-vdW-DF2": {"apart": {"Al(acac)Cl2*": "Al to 2 Al and 1 Co; C to 1 Co (×3); O to 2 Al and 1 Co; O to 1 Al; Cl to 1 Co", "AlCl2*": "Al to 2 Al and 1 Co; Cl to 1 Co", "acac*": "C to 1 Co (×2); O to 1 Al and 1 Co (×2); C to 1 Al and 1 Co"}, "along_the_path": {"before": {"eV_against_the_top_on_the_structures_mesh": -0.04, "parting_Al1–O7_Å": 1.9, "bonded": "Al to 2 Al and 2 Co; C to 1 Co (×3); O to 1 Co; O to 1 Al and 1 Co"}, "top": {"eV_against_the_top_on_the_structures_mesh": 0.0, "parting_Al1–O7_Å": 2.21, "bonded": "Al to 2 Al and 2 Co; C to 1 Co (×2); O to 1 Al and 1 Co (×2); C to 1 Al and 1 Co; Cl to 1 Al"}, "after": {"eV_against_the_top_on_the_structures_mesh": -0.17, "parting_Al1–O7_Å": 3.21, "bonded": "Al to 2 Al and 2 Co; C to 1 Co (×2); O to 1 Al and 1 Co (×2); C to 1 Al and 1 Co"}}, "at_the_top": {"bonds_to_the_slab_Å": {"Al1–Co(s)": [2.42, 2.57], "Al1–Al(s)": [2.78, 2.94], "C6–Co(s)": [2.0], "O7–Co(s)": [2.07], "O7–Al(s)": [2.16], "C8–Co(s)": [2.05], "C8–Al(s)": [2.43], "C10–Co(s)": [2.11], "O15–Al(s)": [1.93], "O15–Co(s)": [2.02], "Cl16–Al(s)": [2.8]}, "own_bonds_Å": {"C2–C6": 1.51, "Al1–O7": 2.21, "C6–O7": 1.44, "C6–C8": 1.46, "C8–C10": 1.48, "C10–C11": 1.5, "C10–O15": 1.36, "Al1–Cl16": 2.2, "Al1–Cl17": 2.14}, "bader_charge_e": -1.51, "bader_charges_e": {"Al1": 1.93, "C2": 0.01, "C6": 0.27, "O7": -1.21, "C8": -0.32, "C10": 0.46, "C11": 0.03, "O15": -1.25, "Cl16": -0.81, "Cl17": -0.81}, "work_function_eV": {"clean": 5.01, "with_it": 4.89}, "d_band_centre_of_the_bonded_atoms_when_clean_eV": -0.72, "largest_move_of_a_slab_atom_Å": 0.17, "wavenumbers_cm-1": "88i 35 73 81 101 114 126 129 158 196 205 221 235 251 270 288 318 332 381 404 426 479 502 507 547 580 744 813 884 927 972 995 1008 1058 1138 1214 1236 1324 1352 1363 1406 1419 1421 1425 2894 2917 2921 2971 2993 3023 3034", "structure_Å": "Al1 0.00 0.00 1.93; C2 1.80 3.02 2.73; H3 0.73 3.15 2.50; H4 1.86 2.52 3.72; H5 2.26 4.01 2.81; C6 2.54 2.17 1.72; O7 2.03 0.82 1.61; C8 4.00 2.22 1.67; H9 4.49 1.31 2.06; C10 4.84 3.43 1.86; C11 5.83 3.45 3.00; H12 5.28 3.54 3.95; H13 6.51 4.31 2.90; H14 6.42 2.53 3.03; O15 4.35 4.64 1.50; Cl16 0.97 -1.80 2.75; Cl17 -0.97 1.09 3.49; Al(s) -1.44 1.69 -0.01; Al(s) 0.91 -1.73 -0.04; Co(s) 0.91 0.90 -0.13; Co(s) -1.35 -0.77 -0.12; Co(s) 3.14 2.45 -0.17; Al(s) 3.21 -0.08 0.05; Al(s) 5.53 1.56 -0.09; Co(s) 5.48 4.02 -0.06; Al(s) 3.14 5.00 0.05"}}, "notes": ["Whatever has over nine atoms other than H is in a wider cell than the rest. Each energy is taken against its own cell's clean slab.", "In RPBE the reactant lies above the free molecule at this structure, so that method's rates here mean little.", "No barrier was sought between the gas and its adsorbed state."], "run_times": ["a search for a fragment's poses with the learned potential PET-MAD (129 atoms): 823 s on 16 vCPUs (AMD EPYC).", "a search for a step's saddles with the learned potential PET-MAD (129 atoms): 2,481 s on 16 vCPUs (AMD EPYC).", "rev-vdW-DF2 search for a saddle and its ends in our DFT code, with the learned potential PET-MAD choosing the steps, 2 runs (129 atoms): 802 to 1,541 s each on 16 vCPUs (AMD EPYC).", "rev-vdW-DF2 relaxation of a slab in our DFT code (112 atoms): 90 s on 16 vCPUs (AMD EPYC).", "rev-vdW-DF2 single point on a slab in our DFT code, with a search for lower electronic states, 3 runs (112 to 129 atoms): 47 to 1,037 s each on 16 vCPUs (AMD EPYC, Intel Xeon).", "r²SCAN+rVV10 single point on a slab in our DFT code, with a search for lower electronic states, 2 runs (112 to 129 atoms): 213 to 292 s each on 16 vCPUs (AMD EPYC, Intel Xeon).", "optB88-vdW single point on a slab in our DFT code, with a search for lower electronic states, 2 runs (112 to 129 atoms): 45 to 67 s each on 16 vCPUs (AMD EPYC).", "RPBE single point on a slab in our DFT code, with a search for lower electronic states, 2 runs (112 to 129 atoms): 52 to 95 s each on 16 vCPUs (AMD EPYC, Intel Xeon).", "searches for saddles and their ends with a learned potential, and not DFT (129 atoms): 33 s on one shared H100.", "rev-vdW-DF2 force constants of an adsorbate by finite differences in our DFT code, 3 runs (129 atoms): 869 to 1,260 s each on 16 vCPUs (AMD EPYC, Intel Xeon)."]}